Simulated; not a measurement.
{"formula": "RbAgPuCl6", "space_group": "P-31c", "property": "relaxed structure and formation energy", "method": {"name": "r²SCAN+U (U = 1 eV on Pu)", "program": "dft", "known_error": "On 18 oxides and halides of Np and Pu in our tests, each left out of the fit of its elements' energies, it missed measured formation enthalpies by 0.04 eV per atom on average, but, partly against estimated enthalpies, it put some halides 0.05 to 0.27 too low."}, "notes": ["A learned potential took the relaxation's first steps, and DFT finished it. No distortion of lower symmetry was looked for, except any that an order of spins or orbitals brings, so the crystal may be unstable against one.", "The values with spin–orbit coupling rest on a further run, with no atom moved and the spins started along c. All the others leave it out.", "The hull is built from a list of measured and predicted phases of these elements, in the same method. Most of those were relaxed by a learned potential and then loosely by DFT, which in a few left the potential's cell as it was.", "The energies of the metals with a U, and of O₂, F₂ and Cl₂, each have a shift that is fitted to measured formation enthalpies.", "The density takes Pu's mass number as 244.", "The formation energy is relative to bcc Rb, fcc Ag, Pu's fitted energy and Cl₂'s fitted energy.", "Our list of phases has no other structure of this formula, so none was compared.", "The moments on plutonium are the spins alone, without the orbital moment, which opposes the spin and is usually as large or larger. The real moments on plutonium, and their order, may be quite different, or they may vanish.", "Plutonium has no stable isotope, so this crystal is radioactive.", "The formation energy isn't corrected for spin–orbit coupling.", "In our tests on NpO₂ and PuO₂, the gap in r²SCAN+U was 0.9 to 1.4 eV too narrow (against the measured gaps in McCleskey et al., J. Appl. Phys. 113, 013515, 2013).", "r²SCAN+U can choose the wrong magnetic order, or give one to a crystal that really has none."], "caution": "Some of these results are doubtful; see the notes after them.", "values": {"formation_energy_eV_per_atom": -1.8, "energy_above_hull_meV_per_atom": 14, "band_gap_eV": 0.73, "gap_is_direct": false, "least_direct_gap_eV": 0.75, "density_g_per_cm3": 3.55, "volume_Å3_per_atom": 33.8, "magnetic_order": "ferromagnetic", "kind_of_order_is_decided_in_this_method": false, "net_moment_μB_per_formula_unit": 4.0, "band_gap_with_spin_orbit_eV": 0.82, "dimensions_of_bonding": 3, "is_polar": false, "nearest_neighbours_Å": {"Pu–Cl": 2.62, "Ag–Cl": 2.75, "Rb–Cl": 3.3}, "neighbours": {"Rb": "6 Cl at 3.30 Å [RbCl₆ octahedron, angles 81 to 99°]", "Ag": "6 Cl at 2.75 Å [AgCl₆ octahedron, angles 82 to 94°]", "Pu": "6 Cl at 2.62 Å [PuCl₆ octahedron, angles 87 to 94°]", "Cl": "1 Pu at 2.62 Å, 1 Ag at 2.75 Å and 1 Rb at 3.30 Å"}, "shortest_distances_of_other_pairs_Å": {"Ag–Pu": 3.99}, "lowest_mixture_of_other_formulas": [{"formula": "Rb2PuCl6", "space_group": "P6_3mc", "share_of_atoms": 0.5, "formation_energy_eV_per_atom": -2.204, "structure_is_from": "the Materials Project"}, {"formula": "Ag3Cl4", "space_group": "P-1", "share_of_atoms": 0.259, "formation_energy_eV_per_atom": -0.613, "structure_is_by_analogy": true}, {"formula": "PuCl3", "space_group": "P6_3/m", "share_of_atoms": 0.148, "formation_energy_eV_per_atom": -2.461, "structure_is_from": "the Materials Project"}, {"formula": "PuCl4", "space_group": "I4_1/a", "share_of_atoms": 0.093, "formation_energy_eV_per_atom": -2.027, "structure_is_by_analogy": true}], "energy_above_that_mixture_meV_per_atom": 14}, "structure": {"cell": {"a": 6.905, "c": 14.735}, "sites": [["Rb", "2b", 0, 0, 0], ["Ag", "2c", "1/3", "2/3", 0.25], ["Pu", "2d", "2/3", "1/3", 0.25], ["Cl", "12i", 0.0153, 0.367, 0.6472]], "relaxed_in": "r²SCAN+U (U = 1 eV on Pu)", "before_relaxation": {"source": "a calculated one from the Alexandria database", "space_group": "P-31c", "cell": {"a": 6.977, "c": 14.748}, "sites": [["Rb", "2b", 0, 0, 0], ["Ag", "2c", "1/3", "2/3", 0.25], ["Pu", "2d", "2/3", "1/3", 0.25], ["Cl", "12i", 0.0195, 0.3732, 0.6463]]}}, "notes_on_the_results": {"notes": ["The lowest orders that were compared lie within 1 meV per magnetic atom of each other, so in this method the crystal would order only below about 10 K, if at all, unless other pairs of spins couple more strongly.", "Through its 6 Cl, Ag shares edges with 3 Pu. Through its 6 Cl, Pu shares edges with 3 Ag. That count leaves out Rb.", "The magnetic order is undecided, since the lowest states are too close to rank with confidence.", "An order of the f orbitals strains the crystal by up to 1.4% and shifts atoms by up to 0.05 Å, which is averaged out in the structure that is given.", "Occupations of the f shells' natural orbitals, out of 1 for each spin, with U = 1 eV on Pu: Pu, majority 0.99 × 4, 0.19 × 2, 0.09 and minority 0.11 × 2, 0.09, 0.04 × 2, 0.03, 0.00. These 5f orbitals are found without spin–orbit coupling, which would mix them, so the real states are combinations of them.", "The electrons with a U may settle in several states, and this is the lowest that a search found in this cell. The orbitals with a U have less symmetry than the starting structure, and the atoms were free to follow. An order of f orbitals can distort a crystal far more here than it really does.", "The band gap is indirect, from Γ to M. Both edges of the gap belong to the majority spin. The least direct gap within one spin lies at Γ."]}, "run_times": {"relaxation_and_ground_state": ["The learned potential PET-OMat, first guess at the structure, which DFT may not use (18 atoms): 13 s on 4 vCPUs (AMD EPYC).", "r²SCAN+U single point, 6 runs (18 atoms, spin-polarised): from 25 s (8 k-points, light settings) to 3.3 min (32 k-points) on 4 vCPUs (Intel Xeon), summing to 10 min.", "r²SCAN+U single point, 13 runs (spin-polarised): from 18 s (18 atoms, 32 k-points, light settings) to 87 s (36 atoms, 16 k-points, light settings) on 16 vCPUs, summing to 8.6 min.", "r²SCAN+U search for the lowest filling of the orbitals, 3 runs (18 atoms, 9 k-points, spin-polarised, light settings): 35 s to 6.2 min each on 4 vCPUs (Intel Xeon), summing to 12 min.", "r²SCAN+U relaxation, 5 runs (18 atoms, spin-polarised): from 2.3 min (75 k-points, 2 steps) to 7.6 min (30 k-points, 12 steps) on 16 vCPUs, summing to 23 min.", "r²SCAN+U single point with band energies, 3 runs (18 atoms, spin-polarised): from 60 s (24 k-points, bands at 12 k-points) to 1.9 min (75 k-points, bands at 79 k-points) on 16 vCPUs (Intel Xeon), summing to 4.7 min.", "r²SCAN+U+SOC single point with band energies (18 atoms, 24 k-points, bands at 12 k-points): 4.0 min on 16 vCPUs (AMD EPYC).", "Together these used 12 vCPU-hours."]}}